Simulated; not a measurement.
{"title": "P(SiH₃)₃(g) + Cl* → P(SiH₃)₂* + SiH₃Cl(g), at a surface Si atom on Cl-covered Si(111)", "sort": "exchange with a surface group", "process": "epitaxy on Si from the vapour, or its doping, pretreatment or contamination", "equation": "P(SiH₃)₃(g) + Cl* → P(SiH₃)₂* + SiH₃Cl(g)", "surface": "Cl-covered Si(111): unreconstructed. Each dangling bond bears Cl. The site is a surface Si atom. In the equation, * marks a group on the surface.", "molecules": ["trisilylphosphine"], "series": [{"series": "exchange with a surface group, as the reaction changes (crystal: Si; face: (111); cover of the other sites: Cl; at a surface Si atom)", "what_changes": "the reaction", "here": "P(SiH₃)₃(g) + Cl* → P(SiH₃)₂* + SiH₃Cl(g)"}, {"series": "exchange with a surface group, as the face changes (reaction: P(SiH₃)₃(g) + Cl* → P(SiH₃)₂* + SiH₃Cl(g); crystal: Si; cover of the other sites: Cl; at a surface Si atom)", "what_changes": "the face", "here": "(111)"}, {"series": "exchange with a surface group, as the crystal changes (reaction: P(SiH₃)₃(g) + Cl* → P(SiH₃)₂* + SiH₃Cl(g); face: (111); cover of the other sites: Cl)", "what_changes": "the crystal", "here": "Si, at a surface Si atom"}], "method": {"slab": "The slab has 8 atomic layers, and was built at the bulk's r²SCAN+rVV10 lattice constants. Its lowest two layers are held, as is the underside's ending of H. The top's reconstruction and cover were chosen, and weren't tested against others. For this record DFT relaxed all but the 27 held atoms of the slab's 90 (Si₇₂H₉Cl₉), in a periodic cell of 11.53 by 11.53 Å at 120° (1.15 nm²) that is 32.5 Å high. Any DFT that went into making the slab beforehand, as for its lattice constants, was done in our DFT code, another plane-wave PAW code.", "dft": "Plane-wave PAW DFT in VASP 6.6.1, with a cutoff of 500 eV, a 2×2 mesh of k-points shifted from Γ by 0.5 and 0.5 of a step, Gaussian smearing of 0.02 eV and a dipole correction. Each gas is one molecule in a box, at the same cutoff. The PAW datasets are VASP's Cl_h, H_GW, P_h and Si, whose projectors are applied in real space on slabs. Structures were converged on r²SCAN+rVV10's own forces, to 0.03 eV/Å unless a doubt says otherwise, by our optimiser, in which a learned potential only chooses the next point. Each energy is then a single point from a fresh start, with its total moment held at a whole number. Where a closed shell on a slab had orbitals that polarise easily, or a narrow gap, a start with opposed moments was tried too, and a triplet if that won, if the gap was narrow or, in r²SCAN+rVV10, if one atom had filled and empty levels close together. A molecule with a small gap was tried at other total moments. Other methods began from r²SCAN+rVV10's moments, and on a slab kept an open shell's total. The lowest state is given, and that search can miss a lower one. The values in HSE06-D3(BJ), rev-vdW-DF2 and RPBE are such single points on r²SCAN+rVV10's structures, and not those methods' own minima or saddles. RPBE has no dispersion term, so can put a state that dispersion binds, as it does a large adsorbed molecule, far too high. Short launches in RPBE start each run, seed its spins, and print the charges of r²SCAN+rVV10's orbitals, which they then hold still. Their energies and forces, of which VASP can warn, aren't used.", "search": "Paths were searched with the potential PET-MAD (PET-MAD-S 1.6, learned from r²SCAN without spin), with D3(BJ) added. From 1 choice of reacting atoms it relaxed 112 poses with the bonds half made, tried to climb from 17 of them to saddles, and drove the bonds from 10 other starts, and found 13 paths, repeats included. 3 of the lowest paths were then tried in DFT. The record gives one that runs downhill from the gas if there is one, and otherwise the lowest, preferring those without side reactions. Each saddle has a negative curvature in DFT, and was followed down on both sides. A lower path, or another reaction altogether, may exist. Any barrier between the gas and the path's start wasn't searched for in DFT.", "clusters": "A value “on a cluster” is the slab's in HSE06-D3(BJ), plus the named method's less HSE06-D3(BJ)'s on H18ClPSi7, which is cut from each structure around the reacting atoms, with H on its 9 cut bonds. A gas is its own cluster. Those runs are PySCF's, all-electron and scalar-relativistic (X2C), with density fitting and no counterpoise correction. The functionals are in x2c-TZVPPall with added diffuse functions, and the VV10 and rVV10 terms are evaluated on densities that were converged without them. CCSD(T) is on restricted Hartree–Fock orbitals in x2c-TZVPPall, with a frozen core, and without the empty natural orbitals that MP2 and HSE06 hardly fill. MP2 adds those orbitals and the step to x2c-QZVPPall with diffuse functions, without extrapolating. Whatever the cluster leaves out, such as most of a molecule's binding by dispersion, stays the hybrid's. As a test of the cut, the change from r²SCAN+rVV10 to HSE06-D3(BJ) in the barrier differs by 0.10 eV between cluster and slab, or 3% of that value. In six other cases, ωB97M-V's values on a cluster lay a mean 0.07 eV (6%) from its values on the whole slab in our DFT code, mostly binding more, and 0.19 eV (25%) for one adsorption.", "zero_point_terms": "They are harmonic, from the vibrations of 18 atoms at and around the reacting bonds, with all the others held. Each is for r²SCAN+rVV10's own states, and needn't suit a method whose value is between others. DFT's are from central differences of 0.03 Å, which soften the turning of an X–H, so that a free H₂'s or HF's reads up to about 200i cm⁻¹. "}, "known_errors": ["This sort of step hasn't been checked against measurements. Where 17 of our saddles' energies from the gas were set against experiments, mostly for small molecules on silicon and metals, r²SCAN+rVV10 was off by 0.38 eV on average (70% of their mean size), and too low in 16. On the same structures the error was 0.30 eV (55%) in rev-vdW-DF2, 0.28 eV (51%) in RPBE. These checks, and any counts of repeated searches, are from calculations in our DFT code, another code. On our DFT code's structures for 81 cases, VASP's barriers and energies differed from that code's by a mean 0.016 eV in r²SCAN+rVV10 (1.4% of their mean size), by 0.009 eV or less in HSE06-D3(BJ) and RPBE (under 1%), and by 0.031 eV in rev-vdW-DF2 (3%). In the 38 quickest of 64 cases that were repeated whole, r²SCAN+rVV10's values differed by a median 0.013 eV (1%). But three of those searches ended with another path or site, and had values up to fourfold, or 1.5 eV, apart.", "In 94 random steps of this kind, a second search with two to four times the tries found a path more than 0.1 eV lower, or one with no barrier, in 6, where barriers averaged 1.0 eV. Six slower ones hadn't ended, and neither search can find a mechanism that wasn't among its routes.", "In our DFT code, a finer k-mesh moved barriers and reaction energies by under 0.01 eV on average (under 1%), and by 0.17 eV at most.", "Energies are electronic ones, extrapolated to no smearing, with no zero-point, thermal or entropy terms and no spin–orbit coupling. They hold for this slab and coverage, and the slab's size wasn't varied for this case."], "reacting_bonds": {"site_and_mechanism": "the two bonds swap partners", "bonds_to_form": ["P91–Si5", "Si92–Cl89"], "bonds_to_break": ["P91–Si92", "Si5–Cl89"]}, "outcome": "One saddle was found on the path.", "values": [{"quantity": "barrier", "definition": "The energy of the saddle less that of the path's start.", "eV": {"r²SCAN+rVV10": 3.02, "CCSD(T) on a cluster": 3.08, "HSE06-D3(BJ)": 2.86, "rev-vdW-DF2": 2.78, "RPBE": 4.31, "ωB97M-V on a cluster": 3.05}, "agreement": "The slab's 3 methods with dispersion span 0.24 eV, or 8% of r²SCAN+rVV10's value.", "zero_point_term_to_add_eV": {"r²SCAN+rVV10": 0.09}}, {"quantity": "saddle's energy from the gas", "definition": "The energy of the saddle less that of the reactants apart. It's negative where the saddle lies below the gas's level.", "eV": {"r²SCAN+rVV10": 2.69, "CCSD(T) on a cluster": 2.66, "HSE06-D3(BJ)": 2.42, "rev-vdW-DF2": 2.41, "RPBE": 4.47, "ωB97M-V on a cluster": 2.63}, "agreement": "The slab's 3 methods with dispersion agree on the sign, and span 0.28 eV, or 10% of r²SCAN+rVV10's value. RPBE, without dispersion, has the same sign as r²SCAN+rVV10.", "zero_point_term_to_add_eV": {"r²SCAN+rVV10": 0.09}}, {"quantity": "reverse barrier", "definition": "The energy of the saddle less that of the path's end.", "eV": {"r²SCAN+rVV10": 2.36, "CCSD(T) on a cluster": 2.53, "HSE06-D3(BJ)": 2.32, "rev-vdW-DF2": 2.18, "RPBE": 3.04, "ωB97M-V on a cluster": 2.44}, "agreement": "The slab's 3 methods with dispersion span 0.18 eV, or 8% of r²SCAN+rVV10's value.", "zero_point_term_to_add_eV": {"r²SCAN+rVV10": 0.02}}, {"quantity": "largest rise", "definition": "Each method's own largest rise from one state to a later one, between the reactants and the products, among the states that it calculated. In r²SCAN+rVV10 it's from the path's start to the saddle.", "eV": {"r²SCAN+rVV10": 3.02, "CCSD(T) on a cluster": 3.08, "HSE06-D3(BJ)": 2.86, "rev-vdW-DF2": 2.78, "RPBE": 4.47, "ωB97M-V on a cluster": 3.05}, "agreement": "The slab's 3 methods with dispersion span 0.24 eV, or 8% of r²SCAN+rVV10's value.", "zero_point_term_to_add_eV": {"r²SCAN+rVV10": 0.09}}, {"quantity": "adsorption energy", "definition": "The energy of the path's start less that of the reactants apart. It's negative where the gas binds, before it reacts. Only places near the reacting sites were searched.", "eV": {"r²SCAN+rVV10": -0.33, "CCSD(T) on a cluster": -0.42, "HSE06-D3(BJ)": -0.44, "rev-vdW-DF2": -0.36, "RPBE": 0.16, "ωB97M-V on a cluster": -0.42}, "agreement": "The slab's 3 methods with dispersion agree on the sign, and span 0.11 eV, or 33% of r²SCAN+rVV10's value. RPBE, without dispersion, has the opposite sign to r²SCAN+rVV10.", "zero_point_term_to_add_eV": {"r²SCAN+rVV10": 0.0}}, {"quantity": "reaction energy", "definition": "The energy of the products apart less that of the reactants apart. It's negative where the step releases energy. The surface after was relaxed from this path's end, and may not be in its lowest form.", "eV": {"r²SCAN+rVV10": 0.59, "CCSD(T) on a cluster": 0.41, "HSE06-D3(BJ)": 0.42, "rev-vdW-DF2": 0.5, "RPBE": 1.26, "ωB97M-V on a cluster": 0.47}, "agreement": "The slab's 3 methods with dispersion agree on the sign, and span 0.17 eV, or 29% of r²SCAN+rVV10's value. RPBE, without dispersion, has the same sign as r²SCAN+rVV10.", "zero_point_term_to_add_eV": {"r²SCAN+rVV10": 0.05}}, {"quantity": "reaction energy before anything leaves", "definition": "The energy of the path's end less that of the reactants apart.", "eV": {"r²SCAN+rVV10": 0.33, "CCSD(T) on a cluster": 0.13, "HSE06-D3(BJ)": 0.1, "rev-vdW-DF2": 0.23, "RPBE": 1.43, "ωB97M-V on a cluster": 0.19}, "agreement": "The slab's 3 methods with dispersion agree on the sign, and span 0.23 eV, or 70% of r²SCAN+rVV10's value. RPBE, without dispersion, has the same sign as r²SCAN+rVV10.", "zero_point_term_to_add_eV": {"r²SCAN+rVV10": 0.07}}, {"quantity": "desorption energy of what leaves", "definition": "The energy of the products apart less that of the path's end. It includes the surface's relaxation afterwards, and no barrier to it was searched for.", "eV": {"r²SCAN+rVV10": 0.25, "CCSD(T) on a cluster": 0.28, "HSE06-D3(BJ)": 0.32, "rev-vdW-DF2": 0.27, "RPBE": -0.16, "ωB97M-V on a cluster": 0.29}, "agreement": "The slab's 3 methods with dispersion agree on the sign, and span 0.07 eV, or 28% of r²SCAN+rVV10's value. RPBE, without dispersion, has the opposite sign to r²SCAN+rVV10.", "zero_point_term_to_add_eV": {"r²SCAN+rVV10": -0.02}}], "rate_constants": {"about": "log₁₀ of rates in s⁻¹ over one saddle at one site, by harmonic transition-state theory. Each takes its method's energies, and r²SCAN+rVV10's quantum vibrations of the atoms that the zero-point terms cover, with those under 50 cm⁻¹ raised to that. The spread is that of the methods with dispersion. It isn't the whole error, since tunnelling, other paths, anharmonic motion and the other atoms' entropy are left out. None is given where a barrier is too low for the theory, or from a molecule that the method binds by under 3kT. They haven't been checked against measurements, and aren't rates of growth or etching.", "tables": [{"of": "From the gas over the saddle. It's for a free site and an ideal gas at 1 Torr, and holds while adsorbed molecules mostly desorb again. None is given where they would mostly fill the site.", "rates": [{"celsius": 400, "log10_per_second": {"r²SCAN+rVV10": -23.2, "CCSD(T) on a cluster": -23.0, "HSE06-D3(BJ)": -21.1, "rev-vdW-DF2": -21.1, "RPBE": -36.5, "ωB97M-V on a cluster": -22.7}, "spread_in_decades": 2.1}, {"celsius": 600, "log10_per_second": {"r²SCAN+rVV10": -18.3, "CCSD(T) on a cluster": -18.1, "HSE06-D3(BJ)": -16.7, "rev-vdW-DF2": -16.7, "RPBE": -28.6, "ωB97M-V on a cluster": -18.0}, "spread_in_decades": 1.6}, {"celsius": 800, "log10_per_second": {"r²SCAN+rVV10": -15.2, "CCSD(T) on a cluster": -15.1, "HSE06-D3(BJ)": -13.9, "rev-vdW-DF2": -13.9, "RPBE": -23.6, "ωB97M-V on a cluster": -14.9}, "spread_in_decades": 1.3}, {"celsius": 1000, "log10_per_second": {"r²SCAN+rVV10": -13.1, "CCSD(T) on a cluster": -13.0, "HSE06-D3(BJ)": -12.0, "rev-vdW-DF2": -12.0, "RPBE": -20.1, "ωB97M-V on a cluster": -12.8}, "spread_in_decades": 1.1}]}, {"of": "From the path's start over the saddle. The molecule can desorb instead, so this doesn't rank gases by how readily they react.", "rates": [{"celsius": 400, "log10_per_second": {"r²SCAN+rVV10": -14.5, "CCSD(T) on a cluster": -15.0, "HSE06-D3(BJ)": -13.3, "rev-vdW-DF2": -12.7, "RPBE": null, "ωB97M-V on a cluster": -14.7}, "spread_in_decades": 2.3}, {"celsius": 600, "log10_per_second": {"r²SCAN+rVV10": -9.3, "CCSD(T) on a cluster": -9.7, "HSE06-D3(BJ)": -8.4, "rev-vdW-DF2": -7.9, "RPBE": null, "ωB97M-V on a cluster": -9.5}, "spread_in_decades": 1.8}, {"celsius": 800, "log10_per_second": {"r²SCAN+rVV10": -6.1, "CCSD(T) on a cluster": -6.3, "HSE06-D3(BJ)": -5.3, "rev-vdW-DF2": -4.9, "RPBE": null, "ωB97M-V on a cluster": -6.2}, "spread_in_decades": 1.4}, {"celsius": 1000, "log10_per_second": {"r²SCAN+rVV10": -3.8, "CCSD(T) on a cluster": -4.0, "HSE06-D3(BJ)": -3.2, "rev-vdW-DF2": -2.8, "RPBE": null, "ωB97M-V on a cluster": -3.9}, "spread_in_decades": 1.2}]}, {"of": "Backwards from the path's end over the saddle. The molecule can desorb instead, so this doesn't rank gases by how readily they react.", "rates": [{"celsius": 400, "log10_per_second": {"r²SCAN+rVV10": -7.6, "CCSD(T) on a cluster": -9.0, "HSE06-D3(BJ)": -7.4, "rev-vdW-DF2": -6.4, "RPBE": null, "ωB97M-V on a cluster": -8.3}, "spread_in_decades": 2.6}, {"celsius": 600, "log10_per_second": {"r²SCAN+rVV10": -3.6, "CCSD(T) on a cluster": -4.6, "HSE06-D3(BJ)": -3.4, "rev-vdW-DF2": -2.6, "RPBE": null, "ωB97M-V on a cluster": -4.1}, "spread_in_decades": 2.0}, {"celsius": 800, "log10_per_second": {"r²SCAN+rVV10": null, "CCSD(T) on a cluster": null, "HSE06-D3(BJ)": -0.9, "rev-vdW-DF2": null, "RPBE": null, "ωB97M-V on a cluster": null}}]}]}, "notes": ["HSE06-D3(BJ)'s exact exchange is on VASP's coarser grid (PRECFOCK = Fast). "], "states": {"about": "All of these are r²SCAN+rVV10's, unless a key names another method. An atom's number is its place in the cell, and a bonded neighbour is any atom within about 1.3 times the sum of the covalent radii, which at a saddle can be a mere contact. Energies count from the surface before the step, with any arriving gas far away. An imaginary wavenumber is from DFT's curvature along a direction that the optimiser's model gave, so its size is roughly a lower limit. Stiff vibrations are the harmonic ones above 1300 cm⁻¹, of the atoms around the reacting bonds alone. A slab's gap and edges are those of the whole thin slab at its k-points, surface states and underside included, so they aren't the material's own. Those points omit Γ, so they can overstate even the slab's gap, and serve only to compare states. Where a molecule has no bound empty level, its LUMO is a state of its box. The dipole is the whole cell's, and is positive where its positive end is on top. Bader's charges are left out where their basins were doubtful, and on a slab with covalent bonds between like atoms, where their signs can mislead. Hirshfeld's are on another scale, and are usually several times smaller. ", "in_order": [{"state": "the surface before the step", "is": "a minimum", "lengths_Å": {"Si5–Cl89": 2.06}, "bonded_neighbours_Å": {"Si5": "Cl89 2.06, Si14 2.35, Si18 2.35, Si17 2.35", "Cl89": "Si5 2.06"}, "hirshfeld_charges_e": {"Si5": 0.1, "Cl89": -0.08}, "gap_eV": {"r²SCAN+rVV10": 1.19, "HSE06-D3(BJ)": 1.62}, "band_edges_from_the_vacuum_eV": {"r²SCAN+rVV10": {"highest_filled": -6.01, "lowest_empty": -4.82}, "HSE06-D3(BJ)": {"highest_filled": -6.32, "lowest_empty": -4.7}}, "dipole_e_Å": -0.69}, {"state": "the arriving gas", "is": "a molecule of Si₃PH₉", "lengths_Å": {"P91–Si92": 2.24}, "bonded_neighbours_Å": {"P91": "Si96 2.24, Si92 2.24, Si100 2.24", "Si92": "H95 1.48, H93 1.48, H94 1.49, P91 2.24"}, "hirshfeld_charges_e": {"P91": -0.1, "Si92": 0.25}, "homo_lumo_gap_eV": {"r²SCAN+rVV10": 5.9, "HSE06-D3(BJ)": 6.32}}, {"state": "the path's start", "is": "a minimum", "energy_eV": -0.33, "lengths_Å": {"P91–Si5": 5.46, "Si92–Cl89": 3.97, "P91–Si92": 2.24, "Si5–Cl89": 2.06}, "bonded_neighbours_Å": {"Si5": "Cl89 2.06, Si18 2.35, Si14 2.35, Si17 2.35", "Cl89": "Si5 2.06", "P91": "Si96 2.24, Si92 2.24, Si100 2.25", "Si92": "H95 1.48, H93 1.48, H94 1.49, P91 2.24"}, "hirshfeld_charges_e": {"Si5": 0.1, "Cl89": -0.05, "P91": -0.11, "Si92": 0.23}, "gap_eV": {"r²SCAN+rVV10": 1.19, "HSE06-D3(BJ)": 1.62}, "dipole_e_Å": -0.63}, {"state": "the saddle", "is": "a saddle", "energy_eV": 2.69, "lengths_Å": {"P91–Si5": 2.43, "Si92–Cl89": 2.37, "P91–Si92": 2.39, "Si5–Cl89": 3.72}, "angles_deg": {"Si92–P91–Si5": 120, "Cl89–Si5–P91": 53, "P91–Si92–Cl89": 77, "Si5–Cl89–Si92": 84}, "bonded_neighbours_Å": {"Si5": "Si14 2.39, Si18 2.39, Si17 2.42, P91 2.43", "Cl89": "Si92 2.37", "P91": "Si100 2.28, Si96 2.30, Si92 2.39, Si5 2.43", "Si92": "H95 1.47, H93 1.48, H94 1.52, Cl89 2.37, P91 2.39"}, "hirshfeld_charges_e": {"Si5": 0.08, "Cl89": -0.2, "P91": -0.01, "Si92": 0.2}, "gap_eV": {"r²SCAN+rVV10": 1.21, "HSE06-D3(BJ)": 1.63}, "dipole_e_Å": -0.62}, {"state": "the path's end", "is": "a minimum", "energy_eV": 0.33, "lengths_Å": {"P91–Si5": 2.3, "Si92–Cl89": 2.05, "P91–Si92": 4.51, "Si5–Cl89": 6.52}, "bonded_neighbours_Å": {"Si5": "P91 2.30, Si17 2.38, Si14 2.38, Si18 2.39", "Cl89": "Si92 2.05", "P91": "Si96 2.26, Si100 2.27, Si5 2.30", "Si92": "H95 1.48, H93 1.48, H94 1.48, Cl89 2.05"}, "hirshfeld_charges_e": {"Si5": 0.05, "Cl89": -0.11, "P91": -0.09, "Si92": 0.31}, "gap_eV": {"r²SCAN+rVV10": 1.17, "HSE06-D3(BJ)": 1.6}, "dipole_e_Å": -0.5}, {"state": "the surface after the step", "is": "a minimum", "lengths_Å": {"P91–Si5": 2.29}, "stiff_vibrations_per_cm": [2198, 2205, 2221, 2243, 2279, 2323], "bonded_neighbours_Å": {"Si5": "P91 2.29, Si17 2.38, Si14 2.38, Si18 2.38", "P91": "Si96 2.26, Si100 2.27, Si5 2.29"}, "hirshfeld_charges_e": {"Si5": 0.05, "P91": -0.1}, "gap_eV": {"r²SCAN+rVV10": 1.17, "HSE06-D3(BJ)": 1.59}, "band_edges_from_the_vacuum_eV": {"r²SCAN+rVV10": {"highest_filled": -5.74, "lowest_empty": -4.57}, "HSE06-D3(BJ)": {"highest_filled": -6.06, "lowest_empty": -4.47}}, "dipole_e_Å": -0.53}, {"state": "the leaving gas", "is": "a molecule of SiH₃Cl", "lengths_Å": {"Si92–Cl89": 2.05}, "stiff_vibrations_per_cm": [2243, 2256, 2256], "bonded_neighbours_Å": {"Cl89": "Si92 2.05", "Si92": "H94 1.48, H95 1.48, H93 1.48, Cl89 2.05"}, "hirshfeld_charges_e": {"Cl89": -0.13, "Si92": 0.34}, "homo_lumo_gap_eV": {"r²SCAN+rVV10": 7.32, "HSE06-D3(BJ)": 7.9}}]}, "structures": {"about": "Positions in Å of the reacting groups and the atoms that hold them, with the vacuum along +z. The slab is periodic in its plane, so two bonded atoms may be printed a cell apart. The minima and saddles are r²SCAN+rVV10's.", "the path's start": "Si5 1.93 5.54 17.65; Si14 1.93 3.32 16.89; Si17 0.00 6.65 16.89; Si18 3.85 6.65 16.89; Cl89 1.93 5.55 19.71; P91 2.07 3.53 22.72; Si92 3.59 5.07 23.29; H93 3.47 6.22 22.35; H94 3.43 5.57 24.68; H95 4.94 4.47 23.15; Si96 2.12 2.37 24.64; H97 1.05 1.35 24.59; H98 3.44 1.68 24.73; H99 1.94 3.22 25.84; Si100 0.24 4.75 23.19; H101 -0.96 3.91 22.92; H102 0.20 5.21 24.60; H103 0.21 5.93 22.29", "the saddle": "Si5 1.98 5.47 18.05; Si14 1.94 3.37 16.91; Si17 0.05 6.59 17.12; Si18 3.82 6.66 17.11; Cl89 2.03 8.21 20.56; P91 2.21 5.25 20.46; Si92 3.58 6.80 21.67; H93 3.05 7.36 22.93; H94 4.29 5.57 22.22; H95 4.71 7.51 21.06; Si96 2.63 3.48 21.86; H97 1.85 2.26 21.63; H98 4.07 3.21 22.01; H99 2.14 4.15 23.09; Si100 0.33 5.84 21.62; H101 -0.40 4.58 21.90; H102 0.86 6.38 22.89; H103 -0.51 6.81 20.91", "the path's end": "Si5 1.90 5.52 17.96; Si14 1.91 3.36 16.96; Si17 0.02 6.63 17.01; Si18 3.77 6.63 16.98; Cl89 1.67 9.96 22.73; P91 2.13 6.01 20.19; Si92 3.44 9.05 23.25; H93 3.49 8.93 24.72; H94 3.50 7.72 22.61; H95 4.56 9.90 22.76; Si96 2.88 4.41 21.61; H97 2.10 3.15 21.59; H98 4.33 4.16 21.53; H99 2.61 5.09 22.90; Si100 0.33 6.18 21.56; H101 -0.20 4.85 21.97; H102 0.96 6.82 22.73; H103 -0.75 7.04 21.08"}, "run_times": ["relaxations with the learned potential PET-MAD and D3(BJ) (90 atoms): 24 s on 8 vCPUs (AMD EPYC).", "search for the step's paths with the learned potential PET-MAD and D3(BJ) (103 atoms): 3,307 s on 16 vCPUs (AMD EPYC).", "single points of a molecule or a capped cluster in HSE06-D3(BJ), ωB97M-V, r²SCAN+rVV10, in a triple-zeta basis, in PySCF, 7 runs (5 to 27 atoms): 20 to 338 s each on 8 vCPUs (AMD EPYC, Intel Xeon).", "CCSD(T) of a molecule or a capped cluster in a triple-zeta basis, with MP2 in a quadruple-zeta one, in PySCF, 3 runs (5 to 14 atoms): 14 to 117 s each on 8 vCPUs (AMD EPYC, Intel Xeon).", "CCSD(T) of a molecule or a capped cluster in a triple-zeta basis, with MP2 in a quadruple-zeta one, in PySCF, 4 runs (22 to 27 atoms): 343 to 1,393 s each on 16 vCPUs (AMD EPYC, Intel Xeon)."]}